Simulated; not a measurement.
{"series": "X–H + HF → X–F + H₂ (X is the site's own atom), at the dangling bond that H160 leaves in a stack of Si₃N₄ on the polar faces of Al₀.₂₅Ga₀.₇₅N, and in stacks of the same bonding, by the channel's share of Al", "what_changes": "the channel's share of Al", "about": "These values are gathered from the members' own records, and the series may have further members that aren't given here. A pair of members is compared in the methods that have both. The methods disagree on it if two put it in opposite orders, each by more than any stated margin, and it's otherwise too close to tell if one is within that margin. Signs are counted likewise. A percentage is null where the mean size is within the margin. Agreement between methods doesn't show that they're right.", "quantities": [{"quantity": "the barrier from the start, in eV", "methods_and_checks": ["Plane-wave PAW DFT, with waves that fade out about a cutoff of 510 eV and end at 561, the one k-point (¼, ¼, ¼) and 0.01 eV of Gaussian smearing. A learned potential proposed each route, and r²SCAN and HSE06 each relaxed its ends and its elastic band, unless a member's note says otherwise. The other hybrids are single points on HSE06's path, and the other functionals on r²SCAN's. Each member has its own lowest route, so the partner atoms can differ, as well as what the series changes. A route has a start and an end. Each is this route's own local minimum, with the reactants or the products side by side, and their lowest form can lie well under it. A site alone was relaxed once from the clean stack's structure, with no search for lower forms. Against 10 measured activation energies of H₂'s reaction with dangling bonds and of the H's loss, with zero-point terms, HSE06 was 0.35 eV off on average (16% of their size). That missed our marks, but beat predicting no change between like cases. The others' mean misses were: HISS 0.36 eV (17%), r²SCAN 0.39 eV (18%). At the Si and Ge of a channel, its barriers counted from H₂ in the gas were on average 0.33 eV too low (21%), and its energies to free an H atom 0.48 eV too high (18%). Some of the measured barriers count from H₂ dissolved in the oxide, which could move that first error by 0.1 eV (6%) either way. Those are all in Si, SiGe, SiC or SiO₂, and no other material's, passivant's or step's energy was checked."], "members": [{"member": "0%: a dangling bond on Ga, backed by three N, with GaN", "note": "In HSE06 the start lies under 0.03 eV below the top, and so is hardly a minimum. In r²SCAN the program warned that the band's barrier is doubtful. In r²SCAN no point of the path is higher than its start, which stands for the top.", "HSE06": 0.0, "HISS": 0.03, "r²SCAN": 0.0, "r²SCAN+rVV10": 0.0, "RPBE": 0.0}, {"member": "25%: a dangling bond on Ga, backed by three N, with Al₀.₂₅Ga₀.₇₅N", "note": "In HSE06 and r²SCAN the step between the relaxed ends differs from its name, as Si201–F294 also forms. In HSE06 and r²SCAN the start reacted as it relaxed, so it was relaxed again with Ga137–F294 and H293–H295 held apart, at about a learned potential's distance. It is no minimum, and energies that count from it depend on that distance. In HSE06 and r²SCAN the program warned that the band's barrier is doubtful. In HSE06 and r²SCAN no point of the path is higher than its start, which stands for the top.", "HSE06": 0.0, "HISS": 0.0, "r²SCAN": 0.0, "r²SCAN+rVV10": 0.0, "RPBE": 0.0}], "agreement": {"margin": 0.05, "all methods": {"on_each_member's_sign": {"agree": 0, "disagree": 0, "too_close_to_tell": 2}, "on_each_pair's_order": {"agree": 0, "disagree": 0, "too_close_to_tell": 1}}, "HISS against HSE06": {"on_each_member's_sign": {"agree": 0, "disagree": 0, "too_close_to_tell": 2}, "on_each_pair's_order": {"agree": 0, "disagree": 0, "too_close_to_tell": 1}, "mean_difference": 0.015, "mean_absolute_difference_as_percent_of_the_mean_size": null, "mean_absolute_difference_in_changes_between_members_as_percent_of_their_mean_size": null}, "r²SCAN against HSE06": {"on_each_member's_sign": {"agree": 0, "disagree": 0, "too_close_to_tell": 2}, "on_each_pair's_order": {"agree": 0, "disagree": 0, "too_close_to_tell": 1}, "mean_difference": 0.0, "mean_absolute_difference_as_percent_of_the_mean_size": null, "mean_absolute_difference_in_changes_between_members_as_percent_of_their_mean_size": null}, "r²SCAN+rVV10 against HSE06": {"on_each_member's_sign": {"agree": 0, "disagree": 0, "too_close_to_tell": 2}, "on_each_pair's_order": {"agree": 0, "disagree": 0, "too_close_to_tell": 1}, "mean_difference": 0.0, "mean_absolute_difference_as_percent_of_the_mean_size": null, "mean_absolute_difference_in_changes_between_members_as_percent_of_their_mean_size": null}, "RPBE against HSE06": {"on_each_member's_sign": {"agree": 0, "disagree": 0, "too_close_to_tell": 2}, "on_each_pair's_order": {"agree": 0, "disagree": 0, "too_close_to_tell": 1}, "mean_difference": 0.0, "mean_absolute_difference_as_percent_of_the_mean_size": null, "mean_absolute_difference_in_changes_between_members_as_percent_of_their_mean_size": null}}}, {"quantity": "the reverse barrier, in eV", "methods_and_checks": ["Plane-wave PAW DFT, with waves that fade out about a cutoff of 510 eV and end at 561, the one k-point (¼, ¼, ¼) and 0.01 eV of Gaussian smearing. A learned potential proposed each route, and r²SCAN and HSE06 each relaxed its ends and its elastic band, unless a member's note says otherwise. The other hybrids are single points on HSE06's path, and the other functionals on r²SCAN's. Each member has its own lowest route, so the partner atoms can differ, as well as what the series changes. A route has a start and an end. Each is this route's own local minimum, with the reactants or the products side by side, and their lowest form can lie well under it. A site alone was relaxed once from the clean stack's structure, with no search for lower forms. Against 10 measured activation energies of H₂'s reaction with dangling bonds and of the H's loss, with zero-point terms, HSE06 was 0.35 eV off on average (16% of their size). That missed our marks, but beat predicting no change between like cases. The others' mean misses were: HISS 0.36 eV (17%), r²SCAN 0.39 eV (18%). At the Si and Ge of a channel, its barriers counted from H₂ in the gas were on average 0.33 eV too low (21%), and its energies to free an H atom 0.48 eV too high (18%). Some of the measured barriers count from H₂ dissolved in the oxide, which could move that first error by 0.1 eV (6%) either way. Those are all in Si, SiGe, SiC or SiO₂, and no other material's, passivant's or step's energy was checked."], "members": [{"member": "0%: a dangling bond on Ga, backed by three N, with GaN", "note": "In HSE06 the start lies under 0.03 eV below the top, and so is hardly a minimum. In r²SCAN the program warned that the band's barrier is doubtful. In r²SCAN no point of the path is higher than its start, which stands for the top.", "HSE06": 0.87, "HISS": 0.97, "r²SCAN": 0.89, "r²SCAN+rVV10": 0.88, "RPBE": 0.84}, {"member": "25%: a dangling bond on Ga, backed by three N, with Al₀.₂₅Ga₀.₇₅N", "note": "In HSE06 and r²SCAN the step between the relaxed ends differs from its name, as Si201–F294 also forms. In HSE06 and r²SCAN the start reacted as it relaxed, so it was relaxed again with Ga137–F294 and H293–H295 held apart, at about a learned potential's distance. It is no minimum, and energies that count from it depend on that distance. In HSE06 and r²SCAN the program warned that the band's barrier is doubtful. In HSE06 and r²SCAN no point of the path is higher than its start, which stands for the top.", "HSE06": 2.45, "HISS": 2.51, "r²SCAN": 2.52, "r²SCAN+rVV10": 2.51, "RPBE": 2.48}], "agreement": {"margin": 0.05, "all methods": {"on_each_member's_sign": {"agree": 2, "disagree": 0}, "on_each_pair's_order": {"agree": 1, "disagree": 0}}, "HISS against HSE06": {"on_each_member's_sign": {"agree": 2, "disagree": 0}, "on_each_pair's_order": {"agree": 1, "disagree": 0}, "mean_difference": 0.08, "mean_absolute_difference_as_percent_of_the_mean_size": 4.8, "mean_absolute_difference_in_changes_between_members_as_percent_of_their_mean_size": 2.5}, "r²SCAN against HSE06": {"on_each_member's_sign": {"agree": 2, "disagree": 0}, "on_each_pair's_order": {"agree": 1, "disagree": 0}, "mean_difference": 0.045, "mean_absolute_difference_as_percent_of_the_mean_size": 2.7, "mean_absolute_difference_in_changes_between_members_as_percent_of_their_mean_size": 3.2}, "r²SCAN+rVV10 against HSE06": {"on_each_member's_sign": {"agree": 2, "disagree": 0}, "on_each_pair's_order": {"agree": 1, "disagree": 0}, "mean_difference": 0.035, "mean_absolute_difference_as_percent_of_the_mean_size": 2.1, "mean_absolute_difference_in_changes_between_members_as_percent_of_their_mean_size": 3.2}, "RPBE against HSE06": {"on_each_member's_sign": {"agree": 2, "disagree": 0}, "on_each_pair's_order": {"agree": 1, "disagree": 0}, "mean_difference": 0.0, "mean_absolute_difference_as_percent_of_the_mean_size": 1.8, "mean_absolute_difference_in_changes_between_members_as_percent_of_their_mean_size": 3.8}}}, {"quantity": "the reaction energy, in eV", "methods_and_checks": ["Plane-wave PAW DFT, with waves that fade out about a cutoff of 510 eV and end at 561, the one k-point (¼, ¼, ¼) and 0.01 eV of Gaussian smearing. A learned potential proposed each route, and r²SCAN and HSE06 each relaxed its ends and its elastic band, unless a member's note says otherwise. The other hybrids are single points on HSE06's path, and the other functionals on r²SCAN's. Each member has its own lowest route, so the partner atoms can differ, as well as what the series changes. A route has a start and an end. Each is this route's own local minimum, with the reactants or the products side by side, and their lowest form can lie well under it. A site alone was relaxed once from the clean stack's structure, with no search for lower forms. Against 10 measured activation energies of H₂'s reaction with dangling bonds and of the H's loss, with zero-point terms, HSE06 was 0.35 eV off on average (16% of their size). That missed our marks, but beat predicting no change between like cases. The others' mean misses were: HISS 0.36 eV (17%), r²SCAN 0.39 eV (18%). At the Si and Ge of a channel, its barriers counted from H₂ in the gas were on average 0.33 eV too low (21%), and its energies to free an H atom 0.48 eV too high (18%). Some of the measured barriers count from H₂ dissolved in the oxide, which could move that first error by 0.1 eV (6%) either way. Those are all in Si, SiGe, SiC or SiO₂, and no other material's, passivant's or step's energy was checked."], "members": [{"member": "0%: a dangling bond on Ga, backed by three N, with GaN", "note": "In HSE06 the start lies under 0.03 eV below the top, and so is hardly a minimum. In r²SCAN the program warned that the band's barrier is doubtful. In r²SCAN no point of the path is higher than its start, which stands for the top.", "HSE06": -0.87, "HISS": -0.93, "r²SCAN": -0.89, "r²SCAN+rVV10": -0.88, "RPBE": -0.84}, {"member": "25%: a dangling bond on Ga, backed by three N, with Al₀.₂₅Ga₀.₇₅N", "note": "In HSE06 and r²SCAN the step between the relaxed ends differs from its name, as Si201–F294 also forms. In HSE06 and r²SCAN the start reacted as it relaxed, so it was relaxed again with Ga137–F294 and H293–H295 held apart, at about a learned potential's distance. It is no minimum, and energies that count from it depend on that distance. In HSE06 and r²SCAN the program warned that the band's barrier is doubtful. In HSE06 and r²SCAN no point of the path is higher than its start, which stands for the top.", "HSE06": -2.45, "HISS": -2.51, "r²SCAN": -2.52, "r²SCAN+rVV10": -2.51, "RPBE": -2.48}], "agreement": {"margin": 0.05, "all methods": {"on_each_member's_sign": {"agree": 2, "disagree": 0}, "on_each_pair's_order": {"agree": 1, "disagree": 0}}, "HISS against HSE06": {"on_each_member's_sign": {"agree": 2, "disagree": 0}, "on_each_pair's_order": {"agree": 1, "disagree": 0}, "mean_difference": -0.06, "mean_absolute_difference_as_percent_of_the_mean_size": 3.6, "mean_absolute_difference_in_changes_between_members_as_percent_of_their_mean_size": 0.0}, "r²SCAN against HSE06": {"on_each_member's_sign": {"agree": 2, "disagree": 0}, "on_each_pair's_order": {"agree": 1, "disagree": 0}, "mean_difference": -0.045, "mean_absolute_difference_as_percent_of_the_mean_size": 2.7, "mean_absolute_difference_in_changes_between_members_as_percent_of_their_mean_size": 3.2}, "r²SCAN+rVV10 against HSE06": {"on_each_member's_sign": {"agree": 2, "disagree": 0}, "on_each_pair's_order": {"agree": 1, "disagree": 0}, "mean_difference": -0.035, "mean_absolute_difference_as_percent_of_the_mean_size": 2.1, "mean_absolute_difference_in_changes_between_members_as_percent_of_their_mean_size": 3.2}, "RPBE against HSE06": {"on_each_member's_sign": {"agree": 2, "disagree": 0}, "on_each_pair's_order": {"agree": 1, "disagree": 0}, "mean_difference": 0.0, "mean_absolute_difference_as_percent_of_the_mean_size": 1.8, "mean_absolute_difference_in_changes_between_members_as_percent_of_their_mean_size": 3.8}}}, {"quantity": "the top's height over the separated reactants, with the site neutral, any molecule in the gas and any carrier at the band edge of the material that each member names, in eV", "methods_and_checks": ["Plane-wave PAW DFT, with waves that fade out about a cutoff of 510 eV and end at 561, the one k-point (¼, ¼, ¼) and 0.01 eV of Gaussian smearing. A learned potential proposed each route, and r²SCAN and HSE06 each relaxed its ends and its elastic band, unless a member's note says otherwise. The other hybrids are single points on HSE06's path, and the other functionals on r²SCAN's. Each member has its own lowest route, so the partner atoms can differ, as well as what the series changes. A route has a start and an end. Each is this route's own local minimum, with the reactants or the products side by side, and their lowest form can lie well under it. A site alone was relaxed once from the clean stack's structure, with no search for lower forms. Against 10 measured activation energies of H₂'s reaction with dangling bonds and of the H's loss, with zero-point terms, HSE06 was 0.35 eV off on average (16% of their size). That missed our marks, but beat predicting no change between like cases. The others' mean misses were: HISS 0.36 eV (17%), r²SCAN 0.39 eV (18%). At the Si and Ge of a channel, its barriers counted from H₂ in the gas were on average 0.33 eV too low (21%), and its energies to free an H atom 0.48 eV too high (18%). Some of the measured barriers count from H₂ dissolved in the oxide, which could move that first error by 0.1 eV (6%) either way. Those are all in Si, SiGe, SiC or SiO₂, and no other material's, passivant's or step's energy was checked."], "members": [{"member": "0%: a dangling bond on Ga, backed by three N, with GaN", "note": "In HSE06 the start lies under 0.03 eV below the top, and so is hardly a minimum. In r²SCAN the program warned that the band's barrier is doubtful. In r²SCAN no point of the path is higher than its start, which stands for the top.", "HSE06": 1.82, "HISS": 1.82, "r²SCAN": 1.57, "r²SCAN+rVV10": 1.38, "RPBE": 2.32}, {"member": "25%: a dangling bond on Ga, backed by three N, with Al₀.₂₅Ga₀.₇₅N", "note": "In HSE06 and r²SCAN the step between the relaxed ends differs from its name, as Si201–F294 also forms. In HSE06 and r²SCAN the start reacted as it relaxed, so it was relaxed again with Ga137–F294 and H293–H295 held apart, at about a learned potential's distance. It is no minimum, and energies that count from it depend on that distance. In HSE06 and r²SCAN the program warned that the band's barrier is doubtful. In HSE06 and r²SCAN no point of the path is higher than its start, which stands for the top.", "HSE06": 2.09, "HISS": 2.03, "r²SCAN": 1.87, "r²SCAN+rVV10": 1.67, "RPBE": 2.64}], "agreement": {"margin": 0.05, "all methods": {"on_each_member's_sign": {"agree": 2, "disagree": 0}, "on_each_pair's_order": {"agree": 1, "disagree": 0}}, "HISS against HSE06": {"on_each_member's_sign": {"agree": 2, "disagree": 0}, "on_each_pair's_order": {"agree": 1, "disagree": 0}, "mean_difference": -0.03, "mean_absolute_difference_as_percent_of_the_mean_size": 1.5, "mean_absolute_difference_in_changes_between_members_as_percent_of_their_mean_size": 22.2}, "r²SCAN against HSE06": {"on_each_member's_sign": {"agree": 2, "disagree": 0}, "on_each_pair's_order": {"agree": 1, "disagree": 0}, "mean_difference": -0.235, "mean_absolute_difference_as_percent_of_the_mean_size": 12.0, "mean_absolute_difference_in_changes_between_members_as_percent_of_their_mean_size": 11.1}, "r²SCAN+rVV10 against HSE06": {"on_each_member's_sign": {"agree": 2, "disagree": 0}, "on_each_pair's_order": {"agree": 1, "disagree": 0}, "mean_difference": -0.43, "mean_absolute_difference_as_percent_of_the_mean_size": 22.0, "mean_absolute_difference_in_changes_between_members_as_percent_of_their_mean_size": 7.4}, "RPBE against HSE06": {"on_each_member's_sign": {"agree": 2, "disagree": 0}, "on_each_pair's_order": {"agree": 1, "disagree": 0}, "mean_difference": 0.525, "mean_absolute_difference_as_percent_of_the_mean_size": 26.9, "mean_absolute_difference_in_changes_between_members_as_percent_of_their_mean_size": 18.5}}}, {"quantity": "the reaction energy between the separated reactants and products, in eV", "methods_and_checks": ["Plane-wave PAW DFT, with waves that fade out about a cutoff of 510 eV and end at 561, the one k-point (¼, ¼, ¼) and 0.01 eV of Gaussian smearing. A learned potential proposed each route, and r²SCAN and HSE06 each relaxed its ends and its elastic band, unless a member's note says otherwise. The other hybrids are single points on HSE06's path, and the other functionals on r²SCAN's. Each member has its own lowest route, so the partner atoms can differ, as well as what the series changes. A route has a start and an end. Each is this route's own local minimum, with the reactants or the products side by side, and their lowest form can lie well under it. A site alone was relaxed once from the clean stack's structure, with no search for lower forms. Against 10 measured activation energies of H₂'s reaction with dangling bonds and of the H's loss, with zero-point terms, HSE06 was 0.35 eV off on average (16% of their size). That missed our marks, but beat predicting no change between like cases. The others' mean misses were: HISS 0.36 eV (17%), r²SCAN 0.39 eV (18%). At the Si and Ge of a channel, its barriers counted from H₂ in the gas were on average 0.33 eV too low (21%), and its energies to free an H atom 0.48 eV too high (18%). Some of the measured barriers count from H₂ dissolved in the oxide, which could move that first error by 0.1 eV (6%) either way. Those are all in Si, SiGe, SiC or SiO₂, and no other material's, passivant's or step's energy was checked."], "members": [{"member": "0%: a dangling bond on Ga, backed by three N, with GaN", "note": "In HSE06 the start lies under 0.03 eV below the top, and so is hardly a minimum. In r²SCAN the program warned that the band's barrier is doubtful. In r²SCAN no point of the path is higher than its start, which stands for the top."}, {"member": "25%: a dangling bond on Ga, backed by three N, with Al₀.₂₅Ga₀.₇₅N", "note": "In HSE06 and r²SCAN the step between the relaxed ends differs from its name, as Si201–F294 also forms. In HSE06 and r²SCAN the start reacted as it relaxed, so it was relaxed again with Ga137–F294 and H293–H295 held apart, at about a learned potential's distance. It is no minimum, and energies that count from it depend on that distance. In HSE06 and r²SCAN the program warned that the band's barrier is doubtful. In HSE06 and r²SCAN no point of the path is higher than its start, which stands for the top."}]}]}